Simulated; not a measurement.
{"material": "amorphous Sn₆₅Ge₂₈In₇ oxide", "family": "amorphous oxide semiconductors", "design": {"base": "Sn", "second": "In", "second_percent": 7, "third": "Ge", "third_percent": 28, "fourth": null, "fourth_percent": 0}, "nominal_atomic_percent": {"Ge": 9.44, "In": 2.36, "O": 66.27, "Sn": 21.92}, "method": "One cell of this glass, which learned potentials quenched from the melt and DFT then relaxed. One cell's values scatter about the glass's. Springs kept the hot anions from pairing. So fast a quench leaves more disorder than a real glass has, and the composition may really crystallise or unmix. VASP then calculated the cells in r²SCAN+rVV10 at one k-point, without spin. A cell counts as relaxed if no force is over 0.15 eV/Å. A learned potential proposes how the ions follow a strain or a field, and directions in which it slides are pinned. That can leave one cell's modulus a fifth too high. The moduli are Voigt's averages, an upper bound. Neighbours are counted within 1.32 times the cation's usual distance to its three nearest anions, and their means are over the cations. The mean bond length averages each kind of bond's median. The formation energy is from the elements' crystals and molecules, whose runs had their own cutoff and k-meshes, with no correction. The electrons' responses are plain r²SCAN's. The spectrum is of independent electrons on a finer mesh, with the empty bands raised by HSE06's shift. Tauc's line is fitted where α is 30,000 to 200,000 per cm, and no gap is given where it ends well below the cells' lowest transitions. The index is at 633 nm, from ε∞ in a finite field, with that spectrum's dispersion.", "check_against_measurements": {"summary": "Against measurements on dense films and bulk glasses of oxides and oxynitrides, this method's mean error, and its root-mean-square error in a change, were: density 1% low and 5% (45 cases); Young's modulus 18% low and 21% (29 cases); index 1% high and 3% (34 cases); dielectric constant κ 3% low and 37% (76 cases); Tauc gap 13% low and 23% (31 cases, and 1 with no value). Over amorphous materials of all sorts, they were 1% high and 2% for 50 bond lengths, and 1% high and 13% for 53 coordination numbers. No formation energy or thermal conductivity was compared.", "properties": {"density": {"bar": "met", "least_change_taken_as_resolved": "12%"}, "Young's modulus": {"bar": "missed, with an error in a change of 21% (23% among films), against a bar of 11% and 64% for predicting no change", "least_change_taken_as_resolved": "26%"}, "refractive index": {"bar": "missed, with an error in a change of 4.1% among films, against a bar of 3.5% and 19% for predicting no change", "least_change_taken_as_resolved": "7%"}, "dielectric constant κ": {"bar": "missed, with an error in a change of 37% (45% among films), against a bar of 15% and 90% for predicting no change", "least_change_taken_as_resolved": "57%"}, "mean bond length": {"bar": "missed, with an error in a change of 2.7% among films, against a bar of 2% and 22% for predicting no change", "least_change_taken_as_resolved": "4%"}, "mean coordination number": {"bar": "missed, with an error in a change of 13% (15% among films), against a bar of 10% and 69% for predicting no change", "least_change_taken_as_resolved": "17%"}}}, "atoms_in_the_cell": {"Ge": 9, "In": 2, "O": 65, "Sn": 22}, "density_g_per_cm3": 5.868, "youngs_modulus_gpa": 112.411, "mean_coordination": 5.455, "mean_bond_length_angstrom": 2.012, "formation_energy_ev_per_atom": -1.714, "bulk_modulus_gpa": 98.135, "shear_modulus_gpa": 42.935, "failures": [], "structure_from_the_learned_potential": {"cubic_cell_side_angstrom": 10.888, "positions_angstrom": {"Ge": [[5.68, 6.866, 0.254], [5.667, 4.496, 2.806], [3.18, 4.559, 7.53], [7.267, 8.507, 9.155], [6.4, 3.641, 7.72], [6.404, 7.445, 4.282], [0.323, 4.683, 0.055], [2.347, 9.098, 3.064], [5.512, 1.209, 1.978]], "In": [[8.589, 5.643, 1.335], [7.423, 0.195, 7.053]], "O": [[3.534, 3.751, 10.833], [8.877, 10.763, 5.581], [3.916, 4.53, 2.542], [8.433, 2.608, 5.21], [1.064, 0.228, 0.092], [1.363, 2.331, 1.892], [6.368, 10.218, 9.112], [7.219, 7.294, 1.051], [4.119, 0.935, 0.764], [6.558, 10.885, 1.124], [7.617, 6.559, 5.256], [3.16, 7.425, 3.403], [2.376, 5.898, 8.274], [0.914, 8.712, 4.034], [9.587, 7.315, 2.243], [6.14, 5.178, 0.519], [0.753, 3.102, 10.242], [5.853, 10.759, 5.693], [2.106, 3.234, 7.503], [5.579, 6.267, 3.325], [9.473, 1.334, 0.068], [9.688, 2.299, 2.635], [5.815, 7.599, 9.575], [1.246, 6.515, 5.606], [7.009, 8.833, 3.442], [1.686, 0.045, 5.782], [2.881, 8.221, 6.627], [6.749, 1.161, 3.473], [9.142, 10.524, 2.216], [10.326, 4.464, 1.563], [4.109, 7.144, 0.8], [9.698, 5.427, 10.313], [5.949, 2.919, 1.569], [1.878, 10.789, 2.541], [0.583, 0.734, 8.099], [5.115, 7.877, 5.446], [3.078, 1.455, 9.322], [9.562, 8.192, 4.866], [7.534, 4.654, 2.811], [0.868, 8.083, 9.4], [3.836, 10.693, 7.686], [4.801, 4.131, 8.367], [10.176, 6.18, 7.294], [6.226, 2.113, 6.921], [1.647, 5.737, 0.245], [7.205, 3.933, 9.282], [5.926, 3.762, 4.491], [8.553, 0.861, 8.623], [1.825, 8.323, 1.513], [8.268, 9.282, 10.535], [5.994, 1.687, 9.844], [10.672, 8.827, 7.064], [8.178, 6.99, 8.597], [1.264, 5.562, 3.09], [10.756, 0.503, 3.948], [3.612, 1.657, 5.711], [3.548, 9.959, 4.135], [7.593, 8.988, 7.408], [3.678, 9.39, 10.227], [3.927, 5.071, 6.01], [4.302, 1.568, 3.288], [1.435, 2.84, 4.541], [7.523, 4.697, 6.873], [9.812, 3.419, 8.099], [9.882, 5.027, 4.302]], "Sn": [[2.381, 1.146, 4.097], [10.293, 1.856, 9.134], [2.459, 2.109, 0.221], [10.794, 9.961, 5.391], [5.441, 3.518, 10.516], [10.83, 0.756, 1.764], [0.249, 3.691, 3.256], [3.255, 6.74, 5.271], [1.137, 7.316, 7.573], [5.484, 1.809, 4.987], [2.82, 6.056, 1.834], [8.739, 1.099, 3.955], [7.966, 4.475, 4.828], [8.916, 7.66, 6.686], [7.697, 0.449, 10.404], [10.82, 6.872, 3.963], [8.228, 8.835, 1.85], [2.355, 1.268, 7.374], [4.189, 9.668, 6.019], [4.561, 0.131, 9.661], [1.807, 9.227, 10.625], [8.915, 5.078, 8.49]]}}, "structure_relaxed_by_dft": {"cubic_cell_side_angstrom": 10.867, "positions_angstrom": {"Ge": [[5.655, 6.861, 0.241], [5.653, 4.477, 2.798], [3.167, 4.549, 7.533], [7.255, 8.486, 9.131], [6.391, 3.638, 7.707], [6.381, 7.435, 4.268], [0.326, 4.672, 0.051], [2.351, 9.088, 3.053], [5.511, 1.186, 1.986]], "In": [[8.569, 5.643, 1.323], [7.402, 0.198, 7.039]], "O": [[3.54, 3.736, 10.814], [8.868, 10.756, 5.582], [3.896, 4.505, 2.537], [8.428, 2.609, 5.204], [1.052, 0.218, 0.085], [1.372, 2.334, 1.904], [6.353, 10.187, 9.105], [7.193, 7.296, 1.036], [4.125, 0.915, 0.764], [6.568, 10.835, 1.135], [7.607, 6.552, 5.237], [3.154, 7.413, 3.402], [2.375, 5.903, 8.269], [0.919, 8.704, 4.033], [9.555, 7.319, 2.238], [6.122, 5.173, 0.512], [0.753, 3.081, 10.235], [5.836, 10.735, 5.678], [2.08, 3.231, 7.503], [5.549, 6.248, 3.321], [9.451, 1.335, 0.078], [9.669, 2.301, 2.629], [5.793, 7.575, 9.53], [1.237, 6.497, 5.586], [6.972, 8.829, 3.423], [1.695, 0.045, 5.771], [2.856, 8.209, 6.618], [6.747, 1.156, 3.47], [9.152, 10.492, 2.228], [10.301, 4.455, 1.555], [4.094, 7.152, 0.817], [9.692, 5.43, 10.281], [5.944, 2.904, 1.568], [1.879, 10.779, 2.531], [0.589, 0.715, 8.075], [5.108, 7.856, 5.456], [3.076, 1.453, 9.305], [9.532, 8.198, 4.844], [7.519, 4.653, 2.801], [0.837, 8.061, 9.378], [3.835, 10.671, 7.67], [4.793, 4.12, 8.362], [10.152, 6.16, 7.255], [6.216, 2.107, 6.911], [1.661, 5.717, 0.244], [7.208, 3.913, 9.269], [5.915, 3.746, 4.486], [8.544, 0.851, 8.605], [1.803, 8.305, 1.51], [8.269, 9.266, 10.507], [5.993, 1.672, 9.829], [10.643, 8.81, 7.051], [8.166, 6.973, 8.587], [1.255, 5.557, 3.076], [10.75, 0.514, 3.95], [3.602, 1.687, 5.71], [3.555, 9.944, 4.122], [7.571, 8.973, 7.383], [3.659, 9.36, 10.193], [3.916, 5.049, 6.002], [4.291, 1.564, 3.283], [1.422, 2.846, 4.548], [7.518, 4.686, 6.857], [9.817, 3.408, 8.09], [9.858, 5.028, 4.294]], "Sn": [[2.372, 1.164, 4.086], [10.282, 1.835, 9.118], [2.466, 2.1, 0.23], [10.777, 9.947, 5.383], [5.447, 3.504, 10.496], [10.816, 0.762, 1.76], [0.243, 3.698, 3.258], [3.248, 6.722, 5.268], [1.123, 7.297, 7.55], [5.469, 1.8, 4.982], [2.818, 6.044, 1.837], [8.733, 1.1, 3.952], [7.948, 4.471, 4.812], [8.891, 7.647, 6.662], [7.686, 0.446, 10.382], [10.792, 6.873, 3.943], [8.19, 8.835, 1.837], [2.357, 1.27, 7.358], [4.174, 9.641, 6.004], [4.552, 0.121, 9.638], [1.79, 9.194, 10.596], [8.907, 5.066, 8.465]]}}, "run_times": ["melt and quench on the learned potential PET-MAD-S 1.6 (with VASP's single points, to correct its pressure), 6 runs (98 to 103 atoms): 1,666 to 6,916 s each on 16 vCPUs (AMD EPYC, Intel Xeon).", "r²SCAN+rVV10 relaxation in VASP, 6 runs (98 to 103 atoms): 877 to 2,660 s each on 16 vCPUs (AMD EPYC, Intel Xeon).", "r²SCAN response to a field in VASP, 4 runs (98 to 103 atoms): 1,638 to 4,787 s each on 16 vCPUs (AMD EPYC).", "r²SCAN response to a field in VASP (again, by damped steps, as the Born charges had missed their sum rule) (101 atoms): 3,635 s on 16 vCPUs (Intel Xeon).", "r²SCAN+rVV10 force constants in VASP, 4 runs (98 to 103 atoms): 1,815 to 2,159 s each on 16 vCPUs (AMD EPYC, Intel Xeon).", "r²SCAN+rVV10 elastic constants in VASP, 6 runs (98 to 103 atoms): 2,669 to 3,575 s each on 16 vCPUs (AMD EPYC, Intel Xeon).", "HSE06 levels in VASP, 4 runs (98 to 103 atoms): 239 to 421 s each on 16 vCPUs (AMD EPYC).", "r²SCAN optical spectrum in VASP, 4 runs (98 to 103 atoms): 1,114 to 2,347 s each on 16 vCPUs (AMD EPYC, Intel Xeon)."]}